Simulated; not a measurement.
{"formula": "Al5C3N", "space_group": "P6_3/mmc", "property": "electric field gradients and quadrupole couplings", "method": {"name": "r²SCAN", "program": "dft", "known_error": "In our tests on 74 crystals, 83 quadrupole couplings of various elements lay typically 10% from the measured ones, and within 25% four times in five, though small ones can be far off."}, "notes": ["The gradients are for atoms at rest. Vzz is the tensor's principal value of largest size. A coupling is the size of eQVzz/h, for the isotope's tabulated quadrupole moment Q (Stone, IAEA, INDC(NDS)-0833, 2021). A site's number counts its element's sites in the structure's order.", "The remaining notes are on the crystal's structure and ground state.", "A measured crystal that otherwise matches it is reported with a distortion to a lower symmetry, which the calculated one lacks.", "The gap in r²SCAN is typically 20 to 30% too narrow, by our tests."], "values": {"sites": {"Al1": {"Vzz_1e21_V_per_m2": 1.8, "asymmetry": 0.0, "Vzz_axis": "along c", "isotope": "27Al", "quadrupole_coupling_size_MHz": 6.37, "highest_NQR_line_MHz": 1.91}, "Al2": {"Vzz_1e21_V_per_m2": 4.88, "asymmetry": 0.0, "Vzz_axis": "along c (towards a neighbouring N)", "isotope": "27Al", "quadrupole_coupling_size_MHz": 17.3, "highest_NQR_line_MHz": 5.19}, "Al3": {"Vzz_1e21_V_per_m2": -4.0, "asymmetry": 0.0, "Vzz_axis": "along c (towards a neighbouring C)", "isotope": "27Al", "quadrupole_coupling_size_MHz": 14.2, "highest_NQR_line_MHz": 4.26}, "C1": {"Vzz_1e21_V_per_m2": -0.68, "asymmetry": 0.0}, "C2": {"Vzz_1e21_V_per_m2": 1.26, "asymmetry": 0.0}, "N": {"Vzz_1e21_V_per_m2": -1.38, "asymmetry": 0.0, "isotope": "14N", "quadrupole_coupling_size_MHz": 0.684, "highest_NQR_line_MHz": 0.513}}}, "structure": {"cell": {"a": 3.328, "c": 20.804}, "sites": [["Al", "2c", "1/3", "2/3", 0.25], ["Al", "4e", 0, 0, 0.1541], ["Al", "4f", "1/3", "2/3", 0.0479], ["C", "2a", 0, 0, 0], ["C", "4f", "1/3", "2/3", 0.1401], ["N", "2b", 0, 0, 0.25]], "relaxed_in": "r²SCAN", "starting_structure": "a measured one from the Crystallography Open Database"}, "ground_state": {"method": "r²SCAN", "program": "dft", "energy_above_hull_meV_per_atom": 46, "magnetic_order": "none"}, "notes_on_the_results": {"notes": ["By Löwdin's projections, Al1's p orbital along the axis of Vzz holds 0.49 electrons, and the two across it 0.44 each on average; Al2's p orbital along the axis of Vzz holds 0.42 electrons, and the two across it 0.53 each on average; Al3's p orbital along the axis of Vzz holds 0.56 electrons, and the two across it 0.48 each on average. These counts move charge from anions to cations, so they compare only between sites with like neighbours, and to about 0.03 electron. So small an imbalance says little about the gradient.", "The remaining notes are on the crystal's structure and ground state.", "The crystal's relaxation began in space group P6_3mc with 18 atoms in the primitive cell, and ended within 0.03 Å of the higher symmetry of space group P6_3/mmc."]}, "run_times": {"this_property": ["r²SCAN single point with electric field gradients (18 atoms, 242 k-points): 5 s on 4 vCPUs (AMD EPYC).", "r²SCAN single point (18 atoms, 242 k-points): 7 s on 4 vCPUs (AMD EPYC).", "Together these used 48 vCPU-seconds."]}}